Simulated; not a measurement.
{"series": "H beside N on the Si site of Si in a stack of Si₀.₇₅Ge₀.₂₅ on Si(001), by its depth at interface 1, the (001) interface of Si₀.₇₅Ge₀.₂₅ under Si", "what_changes": "its depth, and with it the local bonds and strain, which differ from site to site", "about": "These values are gathered from the members' own records, and the series may have further members that aren't given here. A pair of members is compared in the methods that have both. The methods disagree on it if two put it in opposite orders, each by more than any stated margin, and it's otherwise too close to tell if one is within that margin. Signs are counted likewise. A percentage is null where the mean size is within the margin. Agreement between methods doesn't show that they're right.", "quantities": [{"quantity": "the binding energy against the free atoms or radicals, in eV, with the Fermi level at mid-gap in Si₀.₇₅Ge₀.₂₅", "methods_and_checks": ["Plane-wave PAW DFT, with waves that fade out about a cutoff of 510 eV and end at 561, the one k-point (¼, ¼, ¼) and 0.01 eV of Gaussian smearing. The meta-GGA r²SCAN and the screened hybrid HSE06 each relaxed all the atoms, at a fixed lattice. The learned potential PET-MAD proposed the forms. Each defect is in its lowest held charge, and a group such as OH is whole unless a note says otherwise. A layer's band edges are calculated apart, in the same functional on a k-mesh, and lined up by the potential at its inner atoms. They are the bulk material's, and lack a thin layer's confinement, though a monolayer's are those of the lone sheet. A crystal's have r²SCAN's shift from spin–orbit coupling, which nothing else has, and a glass's lie in the tails of its bands. Against 10 measured activation energies of H₂'s reaction with dangling bonds and of the H's loss, with zero-point terms, HSE06 was 0.35 eV off on average (16% of their size). That missed our marks, but beat predicting no change between like cases. The others' mean misses were: HISS 0.36 eV (17%), r²SCAN 0.39 eV (18%). At the Si and Ge of a channel, its barriers counted from H₂ in the gas were on average 0.33 eV too low (21%), and its energies to free an H atom 0.48 eV too high (18%). Some of the measured barriers count from H₂ dissolved in the oxide, which could move that first error by 0.1 eV (6%) either way. Those are all in Si, SiGe, SiC or SiO₂, and no other material's, passivant's or step's energy was checked. r²SCAN's anharmonic X–H stretches were on average 2.6% from 12 measured ones, some of them on free surfaces. That failed our check, as it did no better between like cases than predicting no change. Against 10 measured levels of dangling bonds at Si and SiC under SiO₂, HSE06 was 0.58 eV off on average (28% of the gap). That failed our check, as it did no better between like cases than predicting no change. On Si its +1/0 levels were on average 0.31 eV too low (28%), and its 0/−1 levels 0.13 eV too high (12%). On SiC those of a C adatom over a second-layer C, which may not be the measured centre, were 2.01 eV too high (62%). Against 46 measured levels of main-group defects in bulk crystals, placed in the middle of such stacks' channels, HSE06 gave a value for 43, and was 0.13 eV off on average (7% of the gap). That missed our marks, but beat predicting no change between like cases. Against 24 measured levels of transition metals placed likewise, HSE06 was 0.18 eV off on average (13% of the gap). That passed our check. Against 7 measured valence offsets of heterojunctions, HSE06 was 0.12 eV off on average (23% of their size). That missed our marks, but beat predicting no change between like cases. HSE06's isotropic hyperfine couplings were a median of 22% from 9 measured ones. That missed our marks, but beat predicting no change between like cases. For Si₀.₇₅Ge₀.₂₅ on Si(001), the HSE06 barrier for holes from Si₀.₇₅Ge₀.₂₅ into Si, as a mean over its interfaces, is 0.04 eV (21%) over the median of 4 laboratories' measurements."], "members": [{"member": "at a depth of 0.3 Å (Si125, which was bonded to four Si)", "HSE06": 2.95, "HISS": 3.02, "r²SCAN": 2.95}, {"member": "at a depth of 3.7 Å (Si145, which was bonded to four Si)", "HSE06": 2.93, "HISS": 3.01, "r²SCAN": 2.93}, {"member": "at a depth of 7.2 Å (Si180, which was bonded to four Si)", "HSE06": 2.91, "HISS": 2.99, "r²SCAN": 2.92}], "agreement": {"margin": 0.05, "all methods": {"on_each_member's_sign": {"agree": 3, "disagree": 0}, "on_each_pair's_order": {"agree": 0, "disagree": 0, "too_close_to_tell": 3}}, "HISS against HSE06": {"on_each_member's_sign": {"agree": 3, "disagree": 0}, "on_each_pair's_order": {"agree": 0, "disagree": 0, "too_close_to_tell": 3}, "mean_difference": 0.0767, "mean_absolute_difference_as_percent_of_the_mean_size": 2.6, "mean_absolute_difference_in_changes_between_members_as_percent_of_their_mean_size": null}, "r²SCAN against HSE06": {"on_each_member's_sign": {"agree": 3, "disagree": 0}, "on_each_pair's_order": {"agree": 0, "disagree": 0, "too_close_to_tell": 3}, "mean_difference": 0.00333, "mean_absolute_difference_as_percent_of_the_mean_size": 0.1, "mean_absolute_difference_in_changes_between_members_as_percent_of_their_mean_size": null}}}, {"quantity": "the energy that passivation takes up, in eV, with atoms exchanged with their elements and the Fermi level at mid-gap in Si₀.₇₅Ge₀.₂₅", "methods_and_checks": ["Plane-wave PAW DFT, with waves that fade out about a cutoff of 510 eV and end at 561, the one k-point (¼, ¼, ¼) and 0.01 eV of Gaussian smearing. The meta-GGA r²SCAN and the screened hybrid HSE06 each relaxed all the atoms, at a fixed lattice. The learned potential PET-MAD proposed the forms. Each defect is in its lowest held charge, and a group such as OH is whole unless a note says otherwise. A layer's band edges are calculated apart, in the same functional on a k-mesh, and lined up by the potential at its inner atoms. They are the bulk material's, and lack a thin layer's confinement, though a monolayer's are those of the lone sheet. A crystal's have r²SCAN's shift from spin–orbit coupling, which nothing else has, and a glass's lie in the tails of its bands. Against 10 measured activation energies of H₂'s reaction with dangling bonds and of the H's loss, with zero-point terms, HSE06 was 0.35 eV off on average (16% of their size). That missed our marks, but beat predicting no change between like cases. The others' mean misses were: HISS 0.36 eV (17%), r²SCAN 0.39 eV (18%). At the Si and Ge of a channel, its barriers counted from H₂ in the gas were on average 0.33 eV too low (21%), and its energies to free an H atom 0.48 eV too high (18%). Some of the measured barriers count from H₂ dissolved in the oxide, which could move that first error by 0.1 eV (6%) either way. Those are all in Si, SiGe, SiC or SiO₂, and no other material's, passivant's or step's energy was checked. r²SCAN's anharmonic X–H stretches were on average 2.6% from 12 measured ones, some of them on free surfaces. That failed our check, as it did no better between like cases than predicting no change. Against 10 measured levels of dangling bonds at Si and SiC under SiO₂, HSE06 was 0.58 eV off on average (28% of the gap). That failed our check, as it did no better between like cases than predicting no change. On Si its +1/0 levels were on average 0.31 eV too low (28%), and its 0/−1 levels 0.13 eV too high (12%). On SiC those of a C adatom over a second-layer C, which may not be the measured centre, were 2.01 eV too high (62%). Against 46 measured levels of main-group defects in bulk crystals, placed in the middle of such stacks' channels, HSE06 gave a value for 43, and was 0.13 eV off on average (7% of the gap). That missed our marks, but beat predicting no change between like cases. Against 24 measured levels of transition metals placed likewise, HSE06 was 0.18 eV off on average (13% of the gap). That passed our check. Against 7 measured valence offsets of heterojunctions, HSE06 was 0.12 eV off on average (23% of their size). That missed our marks, but beat predicting no change between like cases. HSE06's isotropic hyperfine couplings were a median of 22% from 9 measured ones. That missed our marks, but beat predicting no change between like cases. For Si₀.₇₅Ge₀.₂₅ on Si(001), the HSE06 barrier for holes from Si₀.₇₅Ge₀.₂₅ into Si, as a mean over its interfaces, is 0.04 eV (21%) over the median of 4 laboratories' measurements."], "members": [{"member": "at a depth of 0.3 Å (Si125, which was bonded to four Si)", "HSE06": -0.68, "HISS": -0.76, "r²SCAN": -0.62}, {"member": "at a depth of 3.7 Å (Si145, which was bonded to four Si)", "HSE06": -0.67, "HISS": -0.75, "r²SCAN": -0.6}, {"member": "at a depth of 7.2 Å (Si180, which was bonded to four Si)", "HSE06": -0.65, "HISS": -0.73, "r²SCAN": -0.58}], "agreement": {"margin": 0.05, "all methods": {"on_each_member's_sign": {"agree": 3, "disagree": 0}, "on_each_pair's_order": {"agree": 0, "disagree": 0, "too_close_to_tell": 3}}, "HISS against HSE06": {"on_each_member's_sign": {"agree": 3, "disagree": 0}, "on_each_pair's_order": {"agree": 0, "disagree": 0, "too_close_to_tell": 3}, "mean_difference": -0.08, "mean_absolute_difference_as_percent_of_the_mean_size": 12.0, "mean_absolute_difference_in_changes_between_members_as_percent_of_their_mean_size": null}, "r²SCAN against HSE06": {"on_each_member's_sign": {"agree": 3, "disagree": 0}, "on_each_pair's_order": {"agree": 0, "disagree": 0, "too_close_to_tell": 3}, "mean_difference": 0.0667, "mean_absolute_difference_as_percent_of_the_mean_size": 10.0, "mean_absolute_difference_in_changes_between_members_as_percent_of_their_mean_size": null}}}]}